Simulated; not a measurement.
{"formula": "K2CuVS4", "space_group": "Fddd", "property": "effective masses", "method": {"name": "r²SCAN+rVV10 without spin–orbit coupling or phonons, as the bare bands' conductivity masses, averaged over each edge's carriers at 300 K", "program": "The DFT code and BoltzTraP2 26.3.1", "known_error": "In our tests against HSE06 with spin–orbit coupling, r²SCAN's mean masses were 8% off for the electrons of 12 semiconductors and 13% off for the holes of nine, which were mostly too light."}, "notes": ["A carrier's mass is the harmonic mean over directions.", "The distance to the next band is the least at one k-point, among the states within 0.1 eV of the edge.", "Coordinates of k are in the reciprocal axes of the conventional cell.", "The remaining notes are on the crystal's structure and ground state.", "r²SCAN+rVV10 puts Cu's and Ag's filled d levels too high, so such a compound's gap is typically 0.6 to 1.1 eV too narrow, and can close."], "values": {"electron_mass_mₑ": 2.9, "electron_masses_by_direction_mₑ": {"along a": 1.8, "along b": 2.4, "along c": 16}, "electron_density_of_states_mass_mₑ": 4.5, "effective_density_of_conduction_states_at_300_K_per_cm3": 2.4e+20, "conduction_bottom_at": "zone-boundary point k = (0, 0, 1)", "distance_to_the_next_conduction_band_eV": 0.0, "hole_mass_mₑ": 1.9, "hole_masses_by_direction_mₑ": {"along a": 0.9, "along b": 2.9, "along c": 10}, "hole_density_of_states_mass_mₑ": 4.3, "effective_density_of_valence_states_at_300_K_per_cm3": 2.2e+20, "valence_top_at": "near k = (0.48, 0, 0.13)", "distance_to_the_next_valence_band_eV": 0.0}, "structure": {"origin_choice": 2, "cell": {"a": 5.378, "b": 12.738, "c": 22.366}, "sites": [["K", "16g", 0.125, 0.125, 0.4454], ["Cu", "8a", 0.125, 0.125, 0.125], ["V", "8b", 0.125, 0.125, 0.625], ["S", "32h", 0.1068, 0.2762, 0.9306]], "relaxed_in": "r²SCAN+rVV10", "starting_structure": "a calculated one from the Materials Project"}, "ground_state": {"method": "r²SCAN+rVV10", "program": "dft", "energy_above_hull_meV_per_atom": 0, "magnetic_order": "none"}, "notes_on_the_results": {"notes": ["Two bands meet at the conduction bottom."]}, "run_times": {"this_property": ["r²SCAN+rVV10 single point with band energies, 5 runs (16 atoms, 30 k-points): from 20 s (bands at 42 k-points) to 25 s (bands at 320 k-points) on 16 vCPUs (AMD EPYC), summing to 1.9 min.", "r²SCAN+rVV10 single point with band energies (16 atoms, 30 k-points, bands at 1 k-point): 13 s on 4 vCPUs (AMD EPYC).", "BoltzTraP2, band interpolation and Boltzmann transport (16 atoms, 10 bands, 480 irreducible k-points): 4 s on 4 vCPUs (AMD EPYC).", "Together these used 32 vCPU-minutes."]}}